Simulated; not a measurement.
{"formula": "V9O17", "space_group": "P1", "property": "band gap and magnetic moments under pressure", "method": {"name": "r²SCAN+U (U = 1 eV on V), from cells of slightly less and more volume with the shape and atoms relaxed, at 0 K", "program": "dft", "known_error": "In our tests of r²SCAN on nine mostly stiff crystals without moments, the gap's dE/d ln V was on average 1.0 eV from the measured one and its dE/dP 7 meV per GPa, though a soft crystal's error per GPa can be many times that, and those tests say nothing of a magnet's slopes."}, "notes": ["The remaining notes are on the crystal's structure and ground state.", "In our tests on oxides, the gap in r²SCAN with a U missed measured ones by 0.5 eV on average, and was about as often too wide as too narrow.", "r²SCAN+U can choose the wrong magnetic order, or give one to a crystal that really has none."], "caution": "Some of these results are doubtful; see the notes after them.", "values": {"gap_slope_with_pressure_meV_per_GPa": null, "gap_slope_with_log_volume_eV": null, "least_direct_gap_slope_with_log_volume_eV": null, "log_moment_slope_with_log_volume": 0.21, "hydrostatic_bulk_modulus_GPa": 199}, "structure": {"cell": {"a": 5.459, "b": 6.96, "c": 14.544, "alpha": 96.26, "beta": 90.55, "gamma": 108.09}, "sites": [["V", "1a", 0, 0, 0], ["V", "1a", -0.0051, 0.496, 0.9968], ["V", "1a", 0.0992, 0.4933, 0.5642], ["V", "1a", 0.097, 1.0024, 0.57], ["V", "1a", 0.1383, 0.4011, 0.7694], ["V", "1a", 0.138, 0.9065, 0.7733], ["V", "1a", 0.241, 0.8793, 0.3444], ["V", "1a", 0.2491, 0.3836, 0.3387], ["V", "1a", 0.4127, 0.2847, 0.1187], ["V", "1a", 0.4116, 0.7871, 0.117], ["V", "1a", 0.5343, 0.7891, 0.6842], ["V", "1a", 0.5437, 0.2908, 0.689], ["V", "1a", 0.5851, 0.2034, 0.892], ["V", "1a", 0.5773, 0.7036, 0.8894], ["V", "1a", 0.6744, 0.1888, 0.4502], ["V", "1a", 0.6746, 0.6904, 0.4526], ["V", "1a", 0.8264, 0.0689, 0.2238], ["V", "1a", 0.8307, 0.5764, 0.2256], ["O", "1a", 0.0271, 0.8491, 0.4529], ["O", "1a", 0.0563, 0.6241, 0.1218], ["O", "1a", 0.1023, 0.2688, 0.0332], ["O", "1a", 0.1306, 0.5894, 0.3111], ["O", "1a", 0.1314, 0.1285, 0.7075], ["O", "1a", 0.1833, 0.2448, 0.2192], ["O", "1a", 0.1851, 0.7773, 0.6291], ["O", "1a", 0.2193, 0.0421, 0.8883], ["O", "1a", 0.2903, 0.7049, 0.7974], ["O", "1a", 0.2939, 0.0028, 0.0749], ["O", "1a", 0.3058, 0.5227, 0.4747], ["O", "1a", 0.3699, 0.1734, 0.3821], ["O", "1a", 0.3701, 0.4893, 0.6572], ["O", "1a", 0.3623, 0.6509, 0.9795], ["O", "1a", 0.4448, 0.1449, 0.5689], ["O", "1a", 0.4625, 0.9037, 0.2352], ["O", "1a", 0.4859, 0.4058, 0.8216], ["O", "1a", 0.5183, 0.5613, 0.145], ["O", "1a", 0.5425, 0.89, 0.4242], ["O", "1a", 0.5402, 0.0542, 0.7497], ["O", "1a", 0.6051, 0.5483, 0.334], ["O", "1a", 0.6201, 0.3277, 0.0051], ["O", "1a", 0.7002, 0.9877, 0.9235], ["O", "1a", 0.7042, 0.2833, 0.1923], ["O", "1a", 0.7218, 0.8243, 0.5898], ["O", "1a", 0.7677, 0.9404, 0.1012], ["O", "1a", 0.7843, 0.4759, 0.4994], ["O", "1a", 0.7878, 0.7787, 0.7729], ["O", "1a", 0.8649, 0.4129, 0.6815], ["O", "1a", 0.8829, 0.2129, 0.3575], ["O", "1a", 0.8862, 0.7141, 0.9543], ["O", "1a", 0.9352, 0.3548, 0.8678], ["O", "1a", 0.9636, 0.1975, 0.5386], ["O", "1a", 0.9532, 0.8742, 0.2676]], "relaxed_in": "r²SCAN+U (U = 1 eV on V)", "starting_structure": "a calculated one from the Materials Project"}, "ground_state": {"method": "r²SCAN+U", "program": "dft", "energy_above_hull_meV_per_atom": 9, "band_gap_eV": 0.06, "magnetic_order": "ferromagnetic"}, "notes_on_the_results": {"notes": ["With 1% less and more volume (steps of 0.01 in ln V), and the shape and atoms relaxed, in the same magnetic order, the pressure changes by +2.06 and −1.92 GPa, which is a bulk modulus of 199 GPa. Each 1% of volume changes a by 0.38%, b by 0.28% and c by 0.35%, and the angles too.", "The r²SCAN+U gap falls under 0.05 eV, which counts as none, when squeezed, so no slope is given. From the squeezed cell to the stretched one, the conduction bands begin 0.014, 0.056 and 0.107 eV above the top of the valence bands.", "The integral of the spin density's size, which is 0.52 μB per atom, changes by −0.21% when squeezed and by +0.20% when stretched, so d ln m/d ln V is 0.21. The net moment doesn't change.", "Its elastic constants didn't settle whether the structure is mechanically stable, and these results are for it with its symmetry kept."]}, "run_times": {"this_property": ["r²SCAN+U relaxation in a fixed cell, 5 runs (52 atoms, 192 k-points, spin-polarised): from 5.4 min (2 steps) to 28 min (8 steps) on 32 vCPUs, summing to 77 min.", "r²SCAN+U relaxation in a fixed cell, 6 runs (52 atoms, 192 k-points, spin-polarised): from 15 min (10 steps) to 20 min (9 steps) on 16 vCPUs, summing to 1.8 h.", "r²SCAN+U single point with band energies, 4 runs (52 atoms, 192 k-points, spin-polarised): from 6.5 min (bands at 126 k-points) to 9.8 min (bands at 252 k-points) on 16 vCPUs (AMD EPYC), summing to 31 min.", "Together these used 77 vCPU-hours."]}}